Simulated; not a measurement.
{"formula": "Zr4BBr6", "space_group": "Pbam", "property": "band gap", "method": {"name": "HSE06, without phonons or spin–orbit coupling", "program": "dft", "known_error": "In our tests HSE06 closed several narrow gaps, of up to 0.3 eV, and an optical one of 0.75 eV. A zero can also be false where the real crystal has a lower symmetry."}, "notes": ["The calculation keeps the crystal's symmetry, so it could miss a gap that needs orbitals or charges to order, or atoms to pair."], "values": {"band_gap_eV": 0.0}, "structure": {"cell": {"a": 12.323, "b": 12.844, "c": 3.646}, "sites": [["Zr", "4g", 0.1168, 0.1377, 0], ["Zr", "4h", 0.0978, 0.9238, 0.5], ["B", "2a", 0, 0, 0], ["Br", "4g", 0.2372, 0.8197, 0], ["Br", "4h", 0.0127, 0.2623, 0.5], ["Br", "4h", 0.2349, 0.5662, 0.5]], "relaxed_in": "r²SCAN+rVV10", "starting_structure": "a guess, made by putting other elements into another crystal's structure, and relaxing or resizing it with learned potentials"}, "ground_state": {"method": "r²SCAN+rVV10", "program": "dft", "energy_above_hull_meV_per_atom": 0, "band_gap_eV": 0.0, "magnetic_order": "none"}, "run_times": {"this_property": ["HSE06 single point with band energies (22 atoms, 32 k-points, bands at 5 k-points): 56 s on 32 vCPUs (Intel Xeon)."]}}